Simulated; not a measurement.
{"formula": "Cu2ZrF8", "space_group": "I222", "property": "altermagnetism and spin splitting", "method": {"name": "r²SCAN+U (U = 3 eV on Cu)", "program": "dft", "known_error": "Its classing of a given order agreed with a second analysis for all 137 antiferromagnets in our tests, so it is as sure as the calculated order and structure."}, "notes": ["The remaining notes are on the crystal's structure and ground state.", "In our tests on five chlorides and bromides, the gap in r²SCAN with a U was up to 1.5 eV too narrow. We have tested no fluoride, whose gap may be several eV too narrow.", "r²SCAN+U can choose the wrong magnetic order, or give one to a crystal that really has none."], "values": {"is_altermagnet": false, "largest_spin_moment_within_a_sphere_μB": 0.81, "best_other_order_less_best_altermagnet_meV_per_magnetic_atom": -1.0}, "structure": {"cell": {"a": 5.043, "b": 5.401, "c": 9.962}, "sites": [["Cu", "4i", 0, 0, 0.2784], ["Zr", "2b", 0.5, 0, 0], ["F", "8k", 0.184, 0.1953, 0.5931], ["F", "8k", 0.2314, 0.1391, 0.8534]], "relaxed_in": "r²SCAN+U (U = 3 eV on Cu)", "starting_structure": "a calculated one from the Alexandria database"}, "ground_state": {"method": "r²SCAN+U", "program": "dft", "energy_above_hull_meV_per_atom": 37, "magnetic_order": "antiferromagnetic"}, "notes_on_the_results": {"notes": ["In the calculated order, spins are parallel out to 3.74 Å, and opposed in all of the Cu–Cu pairs at 4.42 Å and in none at 5.04 Å. The real crystal's pattern can be another.", "It isn't an altermagnet, since a translation takes one spin's atoms to the other's, which makes the two spins' bands the same at every k-point. Of the orders that were searched, the best altermagnet lies 1 meV per Cu higher. That compares the best order of each sort on the structure and k-points of the search's rougher runs, and so leaves out what each gains by relaxing."]}}